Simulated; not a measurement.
{"material": "HfO2 with Be on 3.12% of the cation sites and compensating vacancies on 1.56% of the O sites, as a (001) film at 0% biaxial strain", "series": ["HfO2 with 1 X on cation sites and 1 anion vacancy, in a cell of 32 formula units, as a (001) film at 0% strain: the element X changes", "Fluorite oxides with 1 Be on cation sites and 1 anion vacancy, in a cell of 32 formula units, as a (001) film at 0% strain: the host changes", "HfO2 with 1 Be on cation sites and 1 anion vacancy, in a cell of 32 formula units, as a (001) film: the strain changes"], "method": "Plane-wave PAW DFT in our DFT code, with static nuclei, in a neutral periodic cell of 32 formula units, Hf31BeO63. Structures were searched with the learned potential PET-MAD, which also proposed the steps, and relaxed on r²SCAN+rVV10's forces at the k-point (¼, ¼, ¼). Values in r²SCAN, PBEsol and LDA are each relaxed again in that functional, on its own lattice, and HSE06's are single points on the r²SCAN+rVV10 structures. Energies, gaps and charges are taken on four k-points that include Γ, after a search for lower electronic states, which also tries spin in the main method, and in the others if the gap is narrow. A gap is between the last filled and the first empty level there, a defect's included. The smooth cutoff is centred at 570 eV, or 510 eV in HSE06. The film is a bulk cell with no surfaces, whose plane is held at this strain from the same composition's stress-free polar phase (positive is tensile). It can stretch and shear out of that plane. The polar phase's long axis is a, its polar and spacer layers alternate along b, and its polar axis is c. Space groups are those of the pure oxides. The starting state was tested for a plateau by relaxing its atoms further, towards 0.001 eV/Å, and then its cell if they moved, and any fall of over 0.5 meV per formula unit was kept. The reversed states and any minimum on a route weren't tested so. The cations are in one fixed quasi-random arrangement. Coordinations are Hoppe's effective ones, with their weighted bond lengths. The dopants' and vacancies' sites aren't searched again in the reversed state, so it can differ in energy. Uniform reversal is a climbing elastic band on which the rows of anions along c are held in step, as is the ions' net shift along a and b. The atoms are otherwise free. A barrier is its top over the starting state. That top wasn't tested for a second unstable direction, so a lower way may lie beside it. The polarisation is half the charge that a reversal moves along c, by Berry phases. Those phases, and the images' and the reversed state's energies, are at (¼, ¼, ¼). The steepest slope is the field along c at which the band's own path would run downhill throughout. Nothing is relaxed in a field, so it only estimates the intrinsic coercive field. Real films switch by nuclei and moving walls, at lower fields. The free path holds no atoms, and its barrier depends on the cell's size. It was searched with PET-MAD, on which its way between the saddles rests. The other methods have only the saddle that is highest in the main one.", "known_errors": ["The checks against measurements give mean differences, for r²SCAN+rVV10 unless another method is named. Our marks were set beforehand. A value's is in brackets, and changes between compositions or stresses have to be within 50% of their size, with 80% going the right way.", "The polarisation by the tetragonal route, against spontaneous ones inferred from Y-doped HfO2 films: 12% off on 3 values (mark 20%). This met our marks.", "That polarisation, against √3 times the remanent one of (111) HfO2 films with Ce, Y or Zr: 2.1 times as large on 5 values (mark 20%); the changes are 46% off; 2 of 2 go the right way. This missed our marks. A remanent value counts only the part of a film that is polar and switches.", "The steepest slope of a uniform reversal's energy against its polarisation, on the route where it's least, against the coercive fields along c of (111) HfO2 films with Ce, Y or Zr: 7.7 times as large on 5 values (mark 50%). This missed our marks. Films switch by nuclei and moving walls.", "Barriers have no measured values. Other dopants weren't checked, nor the effects of vacancies or strain.", "VASP's r²SCAN+rVV10 differs by 4% on 22 barriers (of 74 meV per formula unit on average).", "In undoped crystals, on 24 barriers (of 106 meV per formula unit on average), the differences from the RPA are 5% for r²SCAN+rVV10, 7% for r²SCAN, 5% for PBEsol, 9% for LDA and 12% for HSE06.", "The free path is searched twice, the second time harder, and the lower sound one is kept. ", "Our DFT code warns that the Berry phases' mesh is coarse, but 2×2×4 k-points changed 15 polarisations by 0.3% at most.", "Another quasi-random arrangement of the dopants changed 48 uniform barriers by 11% on average, and 37 meV per formula unit at most."], "starting_state": {"r²SCAN+rVV10": {"a_b_c_A": [5.232, 5.032, 5.033], "angles_deg": [90.4, 90.1, 90.0], "volume_per_cation_site_A3": 33.13, "by_element": {"Be": {"coordination": 3.0, "bond_A": 1.565, "bader_charge_e": 1.76}, "Hf": {"coordination": 6.7, "bond_A": 2.126, "bader_charge_e": 2.73}, "O": {"coordination": 3.3, "bond_A": 2.1, "bader_charge_e": -1.37}}, "mean_anion_shifts_from_fluorite_A": {"tetragonal_along_a": 0.354, "polar_along_c": 0.266, "antipolar_along_c": 0.284}, "mean_stress_in_the_plane_GPa": 0.0}, "gap_eV": {"r²SCAN+rVV10": 4.24, "HSE06": 5.43}}, "uniform_reversal": {"by the tetragonal structure": {"motion": "The threefold oxygens go back through their fluorite sites, and the same layers end polar.", "polarisation_uC_per_cm2": {"r²SCAN+rVV10": 50.2, "r²SCAN": 48.2, "PBEsol": 50.5, "LDA": 53.1}, "steepest_slope_as_a_field_there_and_back_MV_per_cm": {"r²SCAN+rVV10": [12.8, 13.5], "r²SCAN": [12.7, 13.6], "PBEsol": [11.4, 13.0], "LDA": [12.0, 12.7]}, "r²SCAN+rVV10": {"tetragonal_minimum": "a distorted one, in which only 44% of the Hf and Zr that could have eight bonds keep them", "anions'_mean_travel_against_the_cations_A": 0.539, "effective_charge_of_an_anion_over_that_travel_e": -1.95, "images": {"charge_switched_uC_per_cm2": [0.0, 8.9, 18.5, 27.7, 39.5, 51.6, 59.6, 64.0, 73.4, 82.5, 89.9, 97.3, 100.4], "largest_force_left_eV_per_A": 0.04}}, "top": {"r²SCAN+rVV10": {"a_b_c_A": [5.232, 5.032, 5.053], "angles_deg": [90.1, 91.6, 90.0], "volume_per_cation_site_A3": 33.25, "by_element": {"Be": {"coordination": 3.1, "bond_A": 1.629, "bader_charge_e": 1.77}, "Hf": {"coordination": 6.3, "bond_A": 2.116, "bader_charge_e": 2.73}, "O": {"coordination": 3.1, "bond_A": 2.097, "bader_charge_e": -1.37}}, "mean_anion_shifts_from_fluorite_A": {"tetragonal_along_a": 0.32, "polar_along_c": 0.116, "antipolar_along_c": 0.117}, "mean_stress_in_the_plane_GPa": -0.6}, "gap_eV": {"r²SCAN+rVV10": 4.85, "HSE06": 6.06}}}, "with the layers changing roles": {"motion": "The spacer layers turn polar as the polar ones turn into spacers. Halfway is the Pbcn structure, or the tetragonal one where the antipolar shift vanishes.", "polarisation_uC_per_cm2": {"r²SCAN+rVV10": 47.4, "r²SCAN": 45.4, "PBEsol": 47.6, "LDA": 50.1}, "no_field": "In r²SCAN+rVV10, r²SCAN, PBEsol and LDA the band takes another way, or is too irregular for one.", "antipolar_shift_near_halfway_A": {"r²SCAN+rVV10": 0.23, "r²SCAN": 0.24, "PBEsol": 0.24, "LDA": 0.23}, "r²SCAN+rVV10": {"note": "A structure on the way lies below both polar states, so they're only metastable against it.", "anions'_mean_travel_against_the_cations_A": 0.5, "effective_charge_of_an_anion_over_that_travel_e": -1.99, "images": {"charge_switched_uC_per_cm2": [0.0, 6.9, 13.5, 20.1, 27.0, 37.9, 45.7, 50.6, 58.3, 66.6, 76.2, 83.8, 91.6, 91.8, 94.7], "largest_force_left_eV_per_A": 0.08}}, "top": {"r²SCAN+rVV10": {"a_b_c_A": [5.232, 5.032, 5.082], "angles_deg": [90.2, 93.0, 90.0], "volume_per_cation_site_A3": 33.4, "by_element": {"Be": {"coordination": 3.0, "bond_A": 1.597, "bader_charge_e": 1.77}, "Hf": {"coordination": 6.4, "bond_A": 2.113, "bader_charge_e": 2.73}, "O": {"coordination": 3.1, "bond_A": 2.09, "bader_charge_e": -1.37}}, "mean_anion_shifts_from_fluorite_A": {"tetragonal_along_a": 0.345, "polar_along_c": -0.145, "antipolar_along_c": 0.216}, "mean_stress_in_the_plane_GPa": -2.1}, "gap_eV": {"r²SCAN+rVV10": 4.36, "HSE06": 5.57}}}, "across the cation planes": {"motion": "The threefold oxygens go on through a plane of cations, by the Pbcm structure. That moves charge the opposite way to the other two routes.", "polarisation_uC_per_cm2": {"r²SCAN+rVV10": 70.4, "r²SCAN": 71.7, "PBEsol": 70.3, "LDA": 70.0}, "steepest_slope_as_a_field_there_and_back_MV_per_cm": {"r²SCAN+rVV10": [25.8, 17.3], "r²SCAN": [26.2, 18.4], "PBEsol": [25.3, 17.6], "LDA": [26.4, 17.4]}, "r²SCAN+rVV10": {"anions'_mean_travel_against_the_cations_A": 0.725, "effective_charge_of_an_anion_over_that_travel_e": -2.04, "images": {"charge_switched_uC_per_cm2": [0.0, 6.6, 15.7, 28.2, 45.8, 70.5, 88.3, 105.7, 121.0, 132.7, 140.8], "largest_force_left_eV_per_A": 0.07}}, "top": {"r²SCAN+rVV10": {"a_b_c_A": [5.232, 5.032, 4.888], "angles_deg": [89.8, 89.9, 90.0], "volume_per_cation_site_A3": 32.17, "by_element": {"Be": {"coordination": 2.9, "bond_A": 1.572, "bader_charge_e": 1.76}, "Hf": {"coordination": 6.3, "bond_A": 2.118, "bader_charge_e": 2.72}, "O": {"coordination": 3.1, "bond_A": 2.088, "bader_charge_e": -1.36}}, "mean_anion_shifts_from_fluorite_A": {"tetragonal_along_a": 0.384, "polar_along_c": 0.623, "antipolar_along_c": 0.607}, "mean_stress_in_the_plane_GPa": 0.3}, "gap_eV": {"r²SCAN+rVV10": 3.72, "HSE06": 4.89}}}}, "easiest_uniform_route": {"r²SCAN+rVV10": "by the tetragonal structure or with the layers changing roles (within 2 meV)", "LDA": "by the tetragonal structure", "HSE06": "with the layers changing roles"}, "lowest_free_path_found": {"search": "PET-MAD relaxed 14 paths, towards 3 reversed states. The one that was kept, by its r²SCAN+rVV10 top, began as the route across the cation planes, taken by single rows of oxygen. It has 7 high summits in PET-MAD, of which r²SCAN+rVV10 refined 1.", "r²SCAN+rVV10": {"barrier_eV_per_cell": 1.53, "barrier_over_the_lowest_uniform_one": 0.89, "rows_of_oxygen_at_the_top": {"under a fifth of the way": 0, "on their way": 4, "over four fifths of the way": 4}}, "top": {"r²SCAN+rVV10": {"a_b_c_A": [5.232, 5.032, 5.035], "angles_deg": [92.6, 90.0, 90.0], "volume_per_cation_site_A3": 33.11, "by_element": {"Be": {"coordination": 3.0, "bond_A": 1.576, "bader_charge_e": 1.76}, "Hf": {"coordination": 6.6, "bond_A": 2.125, "bader_charge_e": 2.72}, "O": {"coordination": 3.2, "bond_A": 2.099, "bader_charge_e": -1.37}}, "mean_anion_shifts_from_fluorite_A": {"tetragonal_along_a": 0.307, "polar_along_c": 0.863, "antipolar_along_c": 0.865}, "mean_stress_in_the_plane_GPa": 0.9}, "gap_eV": {"r²SCAN+rVV10": 3.93, "HSE06": 5.06}}}, "r²SCAN+rVV10_structure_at_the_top_by_the_tetragonal_structure": {"cell_A": [[10.463, 0.0, 0.0], [0.0, 10.064, 0.0], [-0.282, -0.01, 10.102]], "fractional_positions": {"Be": "0.0508 0.9408 0.9869", "Hf": "0.0058 0.0103 0.5093; 0.0155 0.2690 0.2726; 0.9937 0.2369 0.7765; 0.0008 0.5039 0.0037; 0.9977 0.5090 0.5190; 0.0036 0.7630 0.2570; 0.9917 0.7573 0.7728; 0.2341 0.0074 0.2551; 0.2351 0.0056 0.7630; 0.2645 0.2401 0.0100; 0.2573 0.2423 0.5109; 0.2402 0.5095 0.2632; 0.2315 0.4976 0.7645; 0.2696 0.7415 0.0095; 0.2470 0.7464 0.5140; 0.5152 0.0039 0.0101; 0.5054 0.0151 0.5079; 0.4892 0.2653 0.2676; 0.4887 0.2592 0.7572; 0.5135 0.5099 0.0043; 0.5068 0.5189 0.5033; 0.4827 0.7591 0.2708; 0.4870 0.7505 0.7547; 0.7379 0.9892 0.2709; 0.7342 0.0129 0.7594; 0.7450 0.2552 0.9982; 0.7602 0.2468 0.4962; 0.7539 0.4956 0.2544; 0.7391 0.5092 0.7526; 0.7654 0.7529 0.0114; 0.7634 0.7465 0.5104", "O": "0.1533 0.1642 0.1539; 0.1113 0.1304 0.3929; 0.1419 0.1376 0.6397; 0.1011 0.1102 0.8924; 0.0883 0.4158 0.1616; 0.1519 0.3798 0.4003; 0.0748 0.3911 0.6641; 0.1513 0.3728 0.9076; 0.1587 0.6600 0.1515; 0.1005 0.6303 0.3932; 0.1419 0.6338 0.6423; 0.1074 0.6251 0.8922; 0.0800 0.9167 0.1444; 0.1514 0.8821 0.3922; 0.0812 0.8911 0.6530; 0.1653 0.8720 0.9001; 0.4145 0.1273 0.1352; 0.3577 0.1243 0.3831; 0.3919 0.1190 0.6359; 0.3544 0.1067 0.8902; 0.3379 0.3684 0.1624; 0.4027 0.3704 0.4150; 0.3243 0.3548 0.6673; 0.4098 0.3564 0.9139; 0.4076 0.6205 0.1419; 0.3525 0.6263 0.3916; 0.3904 0.6142 0.6374; 0.3566 0.6067 0.8908; 0.3374 0.8722 0.1540; 0.4014 0.8697 0.4132; 0.3260 0.8575 0.6639; 0.4224 0.8518 0.9143; 0.6862 0.1071 0.1188; 0.6080 0.1315 0.3749; 0.6432 0.1454 0.6271; 0.5973 0.1380 0.8818; 0.5985 0.3682 0.1359; 0.6511 0.3841 0.3896; 0.5754 0.4012 0.6503; 0.6504 0.3922 0.8882; 0.6649 0.6115 0.1175; 0.6069 0.6341 0.3712; 0.6404 0.6430 0.6268; 0.6054 0.6392 0.8771; 0.5887 0.8802 0.1616; 0.6519 0.8889 0.4205; 0.5736 0.9056 0.6684; 0.6731 0.9001 0.9149; 0.8657 0.1235 0.3603; 0.8925 0.1231 0.6263; 0.8449 0.1350 0.8769; 0.8522 0.3389 0.1530; 0.9051 0.3703 0.4021; 0.8254 0.3738 0.6392; 0.8988 0.3728 0.8964; 0.9094 0.6153 0.1413; 0.8514 0.6154 0.3897; 0.8938 0.6262 0.6405; 0.8547 0.6243 0.8851; 0.8363 0.8510 0.1758; 0.9059 0.8650 0.4162; 0.8293 0.8611 0.6743; 0.9299 0.8619 0.9305"}}, "run_times": ["tighter r²SCAN+rVV10 relaxations of the phases in our DFT code, 7 runs (95 atoms): 67 to 641 s each on 8 vCPUs (AMD EPYC 9755, Intel Xeon, Intel Xeon 6975P-C).", "one route's r²SCAN+rVV10 relaxations and elastic bands in our DFT code, with starts and steps from PET-MAD, 4 runs (95 atoms): 864 to 3,862 s each on 8 vCPUs (AMD EPYC 9755).", "a search for paths with PET-MAD, and its r²SCAN+rVV10 saddles in our DFT code, 2 runs (95 atoms): 1,495 to 2,230 s each on 16 vCPUs (AMD EPYC 9755, Intel Xeon 6975P-C).", "r²SCAN+rVV10 single points in our DFT code, with a search for lower electronic states and Bader charges (95 atoms): 2,626 s on 8 vCPUs (AMD EPYC 9755).", "the phases, bands and saddle relaxed again in r²SCAN, in our DFT code, with steps from PET-MAD (95 atoms): 3,756 s on 8 vCPUs (AMD EPYC 9755).", "tighter r²SCAN relaxations of the phases in our DFT code (95 atoms): 494 s on 8 vCPUs (AMD EPYC 9755).", "r²SCAN single points in our DFT code, with a search for lower electronic states (95 atoms): 1,546 s on 8 vCPUs (AMD EPYC 9755).", "the phases, bands and saddle relaxed again in PBEsol, in our DFT code, with steps from PET-MAD (95 atoms): 1,893 s on 8 vCPUs (AMD EPYC 9755).", "tighter PBEsol relaxations of the phases in our DFT code (95 atoms): 411 s on 8 vCPUs (AMD EPYC 9755).", "PBEsol single points in our DFT code, with a search for lower electronic states (95 atoms): 283 s on 8 vCPUs (AMD EPYC 9755).", "the phases, bands and saddle relaxed again in LDA, in our DFT code, with steps from PET-MAD (95 atoms): 2,576 s on 8 vCPUs (AMD EPYC 9755).", "tighter LDA relaxations of the phases in our DFT code (95 atoms): 248 s on 8 vCPUs (AMD EPYC 9755).", "LDA single points in our DFT code, with a search for lower electronic states (95 atoms): 281 s on 8 vCPUs (AMD EPYC 9755).", "HSE06 single points in our DFT code, with a search for lower electronic states (95 atoms): 101 s on one H100.", "r²SCAN+rVV10 single points in our DFT code, with a search for lower electronic states and Berry phases (95 atoms): 2,885 s on 8 vCPUs (AMD EPYC 9755).", "r²SCAN single points in our DFT code, with a search for lower electronic states and Berry phases (95 atoms): 3,273 s on 8 vCPUs (AMD EPYC 9755).", "PBEsol single points in our DFT code, with a search for lower electronic states and Berry phases (95 atoms): 938 s on 8 vCPUs (AMD EPYC 9755).", "LDA single points in our DFT code, with a search for lower electronic states and Berry phases (95 atoms): 801 s on 8 vCPUs (AMD EPYC 9755)."]}